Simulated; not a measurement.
{"formula": "TlInGa2I8", "space_group": "I-4m2", "property": "orbital make-up of the electronic states", "method": {"name": "r²SCAN+rVV10, with Löwdin's projections of the states", "program": "our DFT code", "known_error": "In our tests on 61 crystals, our DFT code and VASP agreed within 0.05 eV on a centre and 1 point on a share nine times in ten, but another choice of orbitals often changes a share by 10 to 60% of itself, and typically moves a centre by 0.1 eV, or by 0.3 for an early metal's d and 0.7 for a metal's p."}, "notes": ["Our DFT code projects the states on free atoms' orbitals, made orthogonal by Löwdin's method, and our own script averages over energy, so counts and shares are approximate.", "A shell's centre is the mean energy of the middle 80% of its filled states, over all its element's atoms, and its marks are the means around their 10% and 90% points. Its count includes its share of the bonds, so a formally empty shell has one too.", "Energies are from the valence-band top, and states are counted down to −17 eV. A shell may have gaps between its marks, so its centre is a mean and needn't be a level. Weight in a distant band can pull a mark far out, and the centre too.", "The shares of the highest filled and the lowest empty state are means over any states that are degenerate with them. Those within 0.3 eV can differ, since a flatter band nearby can outweigh that state.", "The rest of the states lies in shells that aren't named, such as most elements' outer s, or in no orbital, as between the atoms.", "These states are calculated without spin–orbit coupling, which would split I 5p, In 5p and Tl 6p.", "The remaining notes are on the crystal's structure and ground state.", "Without spin–orbit coupling, the gap in r²SCAN+rVV10 of a halide of Tl or Pb is typically about 10% too narrow.", "With spin–orbit coupling a gap in r²SCAN+rVV10 is usually too narrow, so it needn't be nearer the real one than the gap without."], "structure": {"cell": {"a": 10.893, "c": 8.959}, "sites": [["Tl", "2a", 0, 0, 0], ["In", "2c", 0, 0.5, 0.25], ["Ga", "2b", 0, 0, 0.5], ["Ga", "2d", 0, 0.5, 0.75], ["I", "8i", 0.189, 0, 0.6704], ["I", "8i", 0.3131, 0, 0.0776]], "relaxed_in": "r²SCAN+rVV10", "starting_structure": "a calculated one from the Alexandria database"}, "values": {"filled_shells": {"Tl 6s": {"electrons_per_atom": 2.0, "centre_eV": -4.1, "lower_mark_eV": -5.4, "upper_mark_eV": -0.8}, "Tl 6p": {"electrons_per_atom": 1.0, "centre_eV": null, "lower_mark_eV": null, "upper_mark_eV": -1.2}, "In 5s": {"electrons_per_atom": 1.9, "centre_eV": -2.45, "lower_mark_eV": -4.5, "upper_mark_eV": -0.1}, "In 5p": {"electrons_per_atom": 1.0, "centre_eV": null, "lower_mark_eV": null, "upper_mark_eV": -1.2}, "Ga 4s": {"electrons_per_atom": 1.1, "centre_eV": -7.15, "lower_mark_eV": -12.6, "upper_mark_eV": -4.9}, "Ga 4p": {"electrons_per_atom": 1.8, "centre_eV": null, "lower_mark_eV": null, "upper_mark_eV": -2.0}, "I 5p": {"electrons_per_atom": 5.2, "centre_eV": -1.55, "lower_mark_eV": -3.9, "upper_mark_eV": -0.6}}, "shares_within_0.3_eV_of_the_valence_band_top_percent": {"I 5p": 63, "In 5s": 32, "Ga 4p": 1, "Tl 6s": 1, "the rest": 2}, "shares_within_0.3_eV_of_the_conduction_band_bottom_percent": {"I 5p": 34, "Ga 4s": 31, "In 5p": 13, "Tl 6p": 8, "Ga 4p": 2, "In 5s": 1, "the rest": 10}, "shares_of_the_highest_filled_state_percent": {"I 5p": 58, "In 5s": 37, "Tl 6p": 1, "Ga 4p": 1, "the rest": 2}, "shares_of_the_lowest_empty_state_percent": {"I 5p": 31, "Ga 4s": 29, "In 5p": 27, "Ga 4p": 3, "the rest": 10}}, "ground_state": {"method": "r²SCAN+rVV10", "program": "our DFT code", "energy_above_hull_meV_per_atom": 49, "magnetic_order": "none"}, "notes_on_the_results": {"notes": ["Part of Tl 6p lies far down, among the s bands, which pull its lower mark down to −12.1 eV, and can pull its centre too, which comes out at −3.89 eV, so neither is given as a value.", "Part of In 5p lies far down, among the s bands, which pull its lower mark down to −12.1 eV, and can pull its centre too, which comes out at −3.77 eV, so neither is given as a value.", "Part of Ga 4p lies far down, among the s bands, which pull its lower mark down to −11.9 eV, and can pull its centre too, which comes out at −5.24 eV, so neither is given as a value."]}, "run_times": {"this_property": ["Our DFT code, r²SCAN+rVV10 single point with density of states (12 atoms, 4×4×4 k-mesh, 8×8×8 k-mesh for the density of states): 90 s on 16 vCPUs (Intel Xeon)."]}}